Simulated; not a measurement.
{"formula": "Sc7C2Bi3", "space_group": "Cmmm", "property": "relaxed structure and formation energy", "method": {"name": "r²SCAN", "program": "dft", "known_error": "On compounds other than oxides and halides in our tests, it missed measured formation enthalpies by 0.06 eV per atom and volumes by 1.6% on average. Its competing phases and elements may have used any of our builds. Put on one zero, their energies agreed within 0.13 meV per atom in nine of ten, but about one magnetic run in fifty ended in another state."}, "notes": ["A learned potential took the relaxation's first steps, and DFT finished it. No distortion of lower symmetry was looked for, except any that an order of spins or orbitals brings, so the crystal may be unstable against one.", "The values with spin–orbit coupling rest on a further run, with no atom moved and the spins started along c. All the others leave it out. In our tests on four compounds of Pb, formation energies lay 0.12 eV per atom below measured enthalpies on average without the coupling, and 0.03 below with it.", "The hull is built from a list of measured and predicted phases of these elements, in the same method. Most of those were relaxed by a learned potential and then loosely by DFT, which in a few left the potential's cell as it was.", "In our tests the cohesive energies of 22 transition metals missed by 0.4 eV per atom on average, and a compound carries its elements' errors in proportion.", "Without spin–orbit coupling, which lowers free atoms of Tl, Pb, Bi and Po, the cohesive energy is too high.", "The states at the Fermi level are averaged over about 0.1 eV.", "A label such as Sc1 counts that element's sites, in the structure's order.", "The formation energy is relative to hcp Sc (ferromagnetic in r²SCAN, unlike the real metal; the moments lower that metal by about 40 meV per Sc atom), graphite and rhombohedral Bi.", "Our list of phases has no other structure of this formula, so none was compared.", "r²SCAN can give a metal moments that are too large, or that the real one lacks, and can choose the wrong order."], "structure": {"cell": {"a": 4.541, "b": 23.884, "c": 4.5}, "sites": [["Sc", "2a", 0, 0, 0], ["Sc", "4i", 0, 0.1938, 0], ["Sc", "4i", 0, 0.4048, 0], ["Sc", "4j", 0, 0.096, 0.5], ["C", "4i", 0, 0.0958, 0], ["Bi", "2c", 0.5, 0, 0.5], ["Bi", "4j", 0, 0.3126, 0.5]], "relaxed_in": "r²SCAN", "before_relaxation": {"source": "a calculated one from the Alexandria database", "space_group": "Cmmm", "cell": {"a": 4.565, "b": 23.964, "c": 4.523}, "sites": [["Sc", "2a", 0, 0, 0], ["Sc", "4i", 0, 0.1906, 0], ["Sc", "4i", 0, 0.4058, 0], ["Sc", "4j", 0, 0.0955, 0.5], ["C", "4i", 0, 0.0968, 0], ["Bi", "2c", 0.5, 0, 0.5], ["Bi", "4j", 0, 0.3111, 0.5]]}}, "values": {"formation_energy_eV_per_atom": -0.755, "energy_above_hull_meV_per_atom": 47, "cohesive_energy_eV_per_atom": 4.94, "band_gap_eV": 0.0, "states_at_fermi_level_per_eV_per_atom": 0.46, "unenhanced_sommerfeld_coefficient_mJ_per_K2_per_mol_of_atoms": 1.08, "density_g_per_cm3": 6.57, "volume_Å3_per_atom": 20.34, "magnetic_order": "antiferromagnetic", "kind_of_order_is_decided_in_this_method": true, "net_moment_μB_per_formula_unit": 0.0, "formation_energy_with_spin_orbit_eV_per_atom": -0.73, "band_gap_with_spin_orbit_eV": 0.0, "states_at_fermi_level_with_spin_orbit_per_eV_per_atom": 0.46, "dimensions_of_bonding": 3, "is_polar": false, "nearest_neighbours_Å": {"Sc–C": 2.25, "Sc–Bi": 3.15}, "neighbours": {"Sc1, Sc3 and Sc4": "2 C at 2.25 to 2.29 Å (179 to 180° apart), 4 Bi at 3.15 to 3.23 Å and 8 Sc at 3.20 to 3.27 Å", "Sc2": "1 C at 2.34 Å, 6 Bi (4 at 3.20 and 2 at 3.62 Å) and 6 Sc (2 at 3.24, 2 at 3.27 and 2 at 3.51 Å)", "C": "6 Sc at 2.25 to 2.34 Å [CSc₆ octahedron]", "Bi1": "12 Sc (8 at 3.20 and 4 at 3.23 Å) [cuboctahedron]", "Bi2": "10 Sc (4 at 3.15, 4 at 3.20 and 2 at 3.62 Å)"}, "shortest_distances_of_other_pairs_Å": {"Bi–Bi": 3.76}, "lowest_mixture_of_other_formulas": [{"formula": "Sc4CBi2", "space_group": "I4/mmm", "share_of_atoms": 0.583, "formation_energy_eV_per_atom": -0.828, "structure_is_from": "OQMD"}, {"formula": "Sc3CBi", "space_group": "Pm-3m", "share_of_atoms": 0.417, "formation_energy_eV_per_atom": -0.765, "structure_is_from": "OQMD"}], "energy_above_that_mixture_meV_per_atom": 47}, "run_times": {"relaxation_and_ground_state": ["The learned potential PET-MAD, first guess at the structure, which DFT may not use (12 atoms): 12 s on 4 vCPUs (AMD EPYC).", "r²SCAN single point, 5 runs (12 atoms): from 14 s (128 k-points, light settings) to 41 s (128 k-points, spin-polarised, light settings) on 4 vCPUs (AMD EPYC), summing to 2.1 min.", "r²SCAN single point, 13 runs (spin-polarised): from 14 s (12 atoms, 196 k-points, light settings) to 65 s (24 atoms, 216 k-points) on 16 vCPUs (AMD EPYC), summing to 6.0 min.", "r²SCAN relaxation, 2 runs (spin-polarised): 19 s (12 atoms, 168 k-points, 4 steps) and 2.1 min (24 atoms, 216 k-points, 3 steps) on 16 vCPUs (AMD EPYC).", "r²SCAN single point with band energies (24 atoms, 216 k-points, bands at 116 k-points, spin-polarised): 2.3 min on 16 vCPUs (AMD EPYC).", "r²SCAN single point with density of states (24 atoms, 50 k-points, 400-point k-mesh for the density of states, spin-polarised): 51 s on 16 vCPUs (AMD EPYC).", "r²SCAN+SOC single point with density of states (24 atoms, 50 k-points, 400-point k-mesh for the density of states): 2.6 min on 16 vCPUs (AMD EPYC).", "Together these used 3.9 vCPU-hours."]}}